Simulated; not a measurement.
{"formula": "SmAsS", "space_group": "Pnma", "property": "optical response and colour of a metal", "method": {"name": "r²SCAN", "program": "our DFT code", "known_error": "In our tests on 21 metals, its reflectance near 633 nm missed the measured one by 4 percentage points in the median, but by 19 to 28 in copper, TiN and AuAl₂, and in an earlier test by 38 in VN."}, "notes": ["The spectrum is that of independent particles, without local fields or spin–orbit coupling. The free electrons' damping isn't calculated, but taken as 0.1 eV. The transitions between bands are smeared by 0.1 eV, and their lifetimes, which would smooth peaks and dips, are left out.", "A reflectance is a flat surface's at normal incidence, and the colour is that of its mirror reflection in daylight. They and ε are means over polarisations. The film is free-standing and has that mean ε, and the sunlight is AM1.5G. The sphere is far smaller than the wavelength, and a value for a range is a mean over photon energy.", "The 4f electrons of Sm are held in the core, so every transition from or to them is missing.", "The remaining notes are on the crystal's structure and ground state.", "Sm is calculated as trivalent, with its 4f electrons held in the core, so their moment and levels are left out. Its PAW file is pslibrary's, regenerated with an added f projector that was set by agreement with VASP.", "Sm's empty 4f level may really lie below the conduction band, and narrow the gap."], "caution": "Some of these results are doubtful; see the notes after them.", "structure": {"cell": {"a": 17.316, "b": 3.872, "c": 3.919}, "sites": [["Sm", "4c", 0.1454, 0.25, 0.2666], ["As", "4c", 0.0016, 0.25, 0.7886], ["S", "4c", 0.3132, 0.25, 0.2641]], "relaxed_in": "r²SCAN", "starting_structure": "a measured one from the Crystallography Open Database"}, "values": {"unscreened_plasma_energy_of_free_electrons_eV": null, "polarisation_of_plasmon_and_onset": "none, as they are those of the mean ε", "lowest_plasmon_eV": null, "interband_onset_eV": null, "reflectance_percent": {"450 nm": 36, "550 nm": 44, "633 nm": 45, "650 nm": 44}, "permittivity_at_633_nm": {"ε1": 8.3, "ε2": 18}, "interband_ε2": {"0.5 eV": 17, "0.75 eV": 18, "1 eV": 18, "1.25 eV": 15, "1.5 eV": 14, "2 eV": 18, "3 eV": 8.3, "5 eV": 9.8}, "colour_CIELAB": {"L*": 72, "a*": 0, "b*": 9, "C*": 9}, "sunlight_absorbed_by_an_opaque_piece_percent": 57, "daylight_through_a_10_nm_film_percent": 34, "width_of_hyperbolic_range_eV": 0.0, "absorption_of_a_small_sphere_in_water_um2_per_um3": {"400 to 700 nm": 13, "700 to 1350 nm": 3.6}, "mean_interband_ε2_from_800_to_2500_nm": 16}, "ground_state": {"method": "r²SCAN", "program": "our DFT code", "energy_above_hull_meV_per_atom": 0, "magnetic_order_without_4f_moments": "none"}, "notes_on_the_results": {"notes": ["In this method it is a semimetal, whose few free carriers depend on how the Fermi level is smeared. Their plasma energy comes out about 0.5 eV (0.1 along a, 0.7 along b and 0.3 along c), which is too rough to count as a value, and the plasmon gets none either.", "Up to 8 eV, the mean ε₂ of the transitions between bands has local peaks of 18 at 2.0 eV and 11 at 5.5 eV. It is already over 1 at 0.3 eV, the lowest energy that is looked at, so no onset is given.", "At 633 nm, by axis, ε is 9.4 + 4.0i along a, 1.9 + 20i along b and 14 + 29i along c. Depending on the polarisation, it reflects 28% along a, 52% along b and 55% along c, a contrast of 27 points.", "Between 0.5 and 5 eV, a small sphere of it in water absorbs with its most prominent peak at 3.20 eV, where its cross-section for each volume is 24 μm² per μm³ and ε is 0.54 + 8.1i for the polarisation that absorbs most. By 5 eV that cross-section has risen further, to 35. The sphere's plasmon needs ε₁ near −3.5 and a small ε₂.", "From 2.02 eV to 2.73 eV, ε₁ is negative for one polarisation and positive for another, and that is the widest of several such stretches. But to count as hyperbolic it has to be larger in size than ε₂ in both, and no such range is 0.05 eV wide. Within that stretch it comes nearest at 2.24 eV, where ε is 9.2 + 3.5i along a, −3.8 + 13i along b and 0.43 + 19i along c.", "The remaining notes are on the crystal's structure and ground state.", "The ground state's bands, in r²SCAN, touch or overlap only slightly, and that functional can close a real gap."]}, "run_times": {"this_property": ["Our DFT code, r²SCAN single point with independent-particle optics (12 atoms, 128 k-points, 95 empty bands): 69 min on 4 vCPUs (AMD EPYC)."]}}